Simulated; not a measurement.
{"formula": "MnRh2O4", "space_group": "Fd-3m", "property": "band gap", "method": {"name": "HSE06, without phonons or spin–orbit coupling", "program": "dft", "known_error": "In our tests on 44 magnetic insulators of 3d metals, HSE06 missed the measured gap, mostly an edge of absorption, by 0.7 eV on average, and was usually too wide."}, "notes": ["Excitations within a partly filled d shell can absorb light far below this gap.", "The remaining notes are on the crystal's structure and ground state.", "r²SCAN+U can choose the wrong magnetic order, or give one to a crystal that really has none."], "values": {"band_gap_eV": 2.74, "gap_type": "direct", "valence_top_at": "X", "conduction_bottom_at": "X", "least_direct_gap_eV": 2.74, "sizes_of_the_largest_moments_within_atomic_spheres_μB": {"Mn": 4.08}}, "structure": {"origin_choice": 2, "cell": {"a": 8.634}, "sites": [["Mn", "8a", 0.125, 0.125, 0.125], ["Rh", "16d", 0.5, 0.5, 0.5], ["O", "32e", 0.2627, 0.2627, 0.2627]], "relaxed_in": "r²SCAN+U (U = 1.7 eV on Mn)", "starting_structure": "a calculated one from the Materials Project"}, "ground_state": {"method": "r²SCAN+U", "program": "dft", "energy_above_hull_meV_per_atom": 0, "band_gap_eV": 1.31, "magnetic_order": "antiferromagnetic"}, "notes_on_the_results": {"notes": ["The valence bands are as high at W, to within 0.01 eV."]}, "run_times": {"this_property": ["HSE06 single point (14 atoms, 4×4×4 k-mesh, spin-polarised): 39 s on 16 vCPUs (AMD EPYC)."]}}